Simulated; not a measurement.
{"formula": "Cs2SnSe3", "space_group": "C2/m", "property": "Seebeck coefficient against doping and temperature", "of": {"carriers": "holes"}, "method": {"name": "Boltzmann equation at a constant relaxation time, on r²SCAN's bands with spin–orbit coupling and without rVV10", "program": "The DFT code and BoltzTraP2 26.3.1", "known_error": "In our only tests with gaps over 1 eV in r²SCAN, on three oxides and TiCoSb, whose gaps reach 2.2 eV, it fell short of all 14 measured coefficients, typically by a third. Our checks add no k-points between the lines that a note describes, so a value can occasionally be off by several times what they show, above all where many bands cross near an edge, as in a supercell."}, "notes": ["Each mass is that of one parabolic band with as many holes and the same conductivity or Seebeck coefficient.", "While one sign of carrier conducts, the coefficient depends on how the relaxation time changes with energy, and not on its length. The second set of values has scattering in proportion to the density of states, which in doped crystals missed measurements by more, nearly always falling short, and sometimes had the wrong sign.", "The highest power factor is sought among the dopings of 10¹⁷ to 10²¹ per cm³ that give the coefficient the carriers' own sign, and leave the Fermi level within 0.5 eV of the gap.", "Doping only moves the Fermi level in the static crystal's bands, which is crude at 10²¹ per cm³. Phonon drag and polarons are left out, and whether the crystal can be so doped or so heated isn't calculated.", "The remaining notes are on the crystal's structure and ground state.", "The gap in r²SCAN+rVV10 is typically 20 to 30% too narrow, by our tests."], "caution": "Some of these results are doubtful; see the notes after them.", "values": {"net_doping_per_cm3": [1e+18, 1e+19, 1e+20, 1e+21], "seebeck_coefficient_microvolt_per_K": {"300 K": [684, 486, 290, 101], "600 K": [749, 550, 352, 155], "900 K": [786, 588, 389, 192]}, "seebeck_coefficient_with_scattering_by_density_of_states_microvolt_per_K": {"300 K": [615, 418, 226, 63], "600 K": [706, 508, 310, 118], "900 K": [752, 554, 356, 160]}, "seebeck_coefficient_by_axis_microvolt_per_K": {"best conducting": {"300 K": [689, 491, 294, 100], "600 K": [747, 548, 350, 152], "900 K": [782, 584, 385, 187]}, "second": {"300 K": [650, 452, 258, 89], "600 K": [743, 545, 348, 164], "900 K": [800, 602, 404, 214]}, "third": {"300 K": [677, 479, 288, 141], "600 K": [786, 587, 390, 197], "900 K": [818, 620, 422, 223]}}, "conductivity_over_relaxation_time_1e18_per_ohm_m_s": {"300 K": [0.012, 0.12, 1.1, 8.7], "600 K": [0.0067, 0.067, 0.66, 5.5], "900 K": [0.0044, 0.044, 0.44, 3.8]}, "conductivity_over_relaxation_time_by_axis_1e18_per_ohm_m_s": {"best conducting": {"300 K": [0.03, 0.3, 2.9, 23], "600 K": [0.017, 0.17, 1.7, 14], "900 K": [0.011, 0.11, 1.1, 9.7]}, "second": {"300 K": [0.0035, 0.035, 0.32, 2.0], "600 K": [0.0017, 0.017, 0.17, 1.3], "900 K": [0.0012, 0.012, 0.11, 1.0]}, "third": {"300 K": [0.0016, 0.016, 0.15, 1.1], "600 K": [0.0011, 0.011, 0.11, 0.98], "900 K": [0.00085, 0.0085, 0.085, 0.78]}}, "fermi_level_below_the_valence_band_top_eV": {"300 K": [-0.14, -0.08, -0.02, 0.06], "600 K": [-0.35, -0.23, -0.11, 0.02], "900 K": [-0.58, -0.41, -0.23, -0.04]}, "conductivity_mass_in_electron_masses": {"300 K": [2.4, 2.4, 2.5, 3.2], "600 K": [4.2, 4.2, 4.3, 5.1], "900 K": [6.4, 6.4, 6.5, 7.4]}, "seebeck_mass_in_electron_masses": {"300 K": [4.4, 4.4, 4.4, 3.6], "600 K": [3.6, 3.6, 3.6, 3.2], "900 K": [3.2, 3.2, 3.2, 3.0]}, "highest_power_factor_over_relaxation_time_1e10_W_per_m_K2_s": {"300 K": 13, "600 K": 14, "900 K": 14}, "doping_at_that_power_factor_per_cm3": {"300 K": 4e+20, "600 K": 6e+20, "900 K": 1e+21}, "seebeck_coefficient_at_that_power_factor_microvolt_per_K": {"300 K": 182, "600 K": 194, "900 K": 195}, "gap_of_these_bands_eV": 2.27}, "structure": {"cell": {"a": 14.515, "b": 7.469, "c": 10.479, "beta": 123.91}, "sites": [["Cs", "4i", 0.0863, 0, 0.3662], ["Cs", "4i", 0.3054, 0, 0.1792], ["Sn", "4i", 0.3794, 0, 0.8106], ["Se", "4g", 0, 0.2424, 0], ["Se", "4i", 0.1948, 0, 0.7707], ["Se", "4i", 0.3901, 0, 0.5834]], "relaxed_in": "r²SCAN+rVV10", "starting_structure": "a measured one from the Crystallography Open Database"}, "ground_state": {"method": "r²SCAN+rVV10", "program": "dft", "energy_above_hull_meV_per_atom": 0, "magnetic_order": "none"}, "notes_on_the_results": {"notes": ["The bands have a gap of 2.27 eV, against a gap of 2.27 eV without spin–orbit coupling.", "Within 0.3 eV of their top, the valence bands have maxima at Γ (one valley, shared by 2 bands), at the zone-boundary point k = (0, 0, 0.5) (one valley, 0.16 eV lower), at the zone-boundary point k = (1, 0, −0.5) (one valley, 0.16 eV lower), at Γ (one valley, 0.17 eV lower) and further off at other points. Here k is in the reciprocal axes of the conventional cell. Valleys with a barrier of under 15 meV between them count as one. Where two bands cross, the interpolation can make the crossing look like a valley.", "The sums count the calculated bands' states within 1.2 eV of the band edges, with BoltzTraP2's limit on the Fermi function's argument (fd._FD_XMAX) set to 60. For the second set, our script finds the mean squared velocity at each energy in bins of 0.005 meV, on up to eight randomly shifted k-meshes.", "BoltzTraP2 interpolated the bands from 397 k-points that symmetry leaves distinct, and misses further points near the edges by about 1 meV. The crystal's lattice planes lie up to 8.7 Å apart, so each k-point near a band edge was put on a line of 16 across the zone, at right angles to those planes. As a check, the sums were repeated with lines of half as many, and with a Fourier series that is smoother from one line to the next, each time with other random shifts. That changes the given tables of Seebeck coefficients and conductivities by 4% or less, with a coefficient's size taken as at least 86 μV/K and at most 500.", "The values without an axis are for grains of all orientations side by side. In so low a symmetry the axes are the conductivity's principal ones, which are found anew at each doping and temperature. It can conduct under 5% as well along the third as it does at best, so the coefficient there is of little use."]}, "run_times": {"this_property": ["r²SCAN single point, 2 runs (12 atoms): 8 s (24 k-points) and 13 s (96 k-points) on 4 vCPUs.", "r²SCAN single point with band energies, 3 runs (12 atoms, 24 k-points): from 14 s (bands at 17 k-points) to 24 s (bands at 60 k-points) on 4 vCPUs, summing to 53 s.", "r²SCAN+SOC single point with band energies, 3 runs (12 atoms, 24 k-points): from 23 s (bands at 21 k-points) to 55 s (bands at 86 k-points) on 16 vCPUs (AMD EPYC), summing to 1.8 min.", "r²SCAN+SOC single point with band energies, 2 runs (12 atoms, 24 k-points, bands at 144 k-points): 69 s to 5.1 min each on 16 vCPUs (Intel Xeon).", "BoltzTraP2, band interpolation and Boltzmann transport, 3 runs (12 atoms, 13 bands): from 9 s to 11 s (both of those: 397 irreducible k-points) on 4 vCPUs (AMD EPYC), summing to 30 s.", "BoltzTraP2, band interpolation and search for valleys (12 atoms, 13 bands, 115 irreducible k-points): 3 s on 4 vCPUs (Intel Xeon).", "Together these used 2.3 vCPU-hours."]}}